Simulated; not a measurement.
{"formula": "Sc3HgO", "space_group": "Pm-3m", "property": "electric field gradients and quadrupole couplings", "method": {"name": "r²SCAN", "program": "dft", "known_error": "In our tests on 74 crystals, 83 quadrupole couplings of various elements lay typically 10% from the measured ones, and within 25% four times in five, though small ones can be far off."}, "notes": ["The gradients are for atoms at rest. Vzz is the tensor's principal value of largest size. A coupling is the size of eQVzz/h, for the isotope's tabulated quadrupole moment Q (Stone, IAEA, INDC(NDS)-0833, 2021).", "Spin–orbit coupling is left out, which can move the gradients at and beside Hg. In our tests it moved some heavy elements' by next to nothing, and Bi's in Bi₂Se₃ by over half."], "values": {"sites": {"Sc": {"Vzz_1e21_V_per_m2": -1.61, "asymmetry": 0.0, "Vzz_axis": "along ⟨100⟩ (towards a neighbouring O)", "isotope": "45Sc", "quadrupole_coupling_size_MHz": 8.56, "highest_NQR_line_MHz": 1.83}, "Hg": {"Vzz_1e21_V_per_m2": 0.0}, "O": {"Vzz_1e21_V_per_m2": 0.0}}}, "structure": {"cell": {"a": 4.397}, "sites": [["Sc", "3c", 0, 0.5, 0.5], ["Hg", "1a", 0, 0, 0], ["O", "1b", 0.5, 0.5, 0.5]], "relaxed_in": "r²SCAN", "starting_structure": "a calculated one from the Open Quantum Materials Database"}, "ground_state": {"method": "r²SCAN", "program": "dft", "energy_above_hull_meV_per_atom": 0, "magnetic_order": "none"}, "notes_on_the_results": {"notes": ["Among the atoms of Sc, Vzz lies along 3 different directions."]}, "run_times": {"this_property": ["r²SCAN single point with electric field gradients, 2 runs (5 atoms): 12 s (2,000 k-points) and 18 s (4,394 k-points) on 4 vCPUs (Intel Xeon)."]}}